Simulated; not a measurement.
{"formula": "TiAg2", "space_group": "P6/mmm", "property": "orbital make-up of the electronic states", "method": {"name": "r²SCAN, with Löwdin's projections of the states", "program": "our DFT code", "known_error": "In our tests on 61 crystals, our DFT code and VASP agreed within 0.05 eV on a centre and 1 point on a share nine times in ten, but another choice of orbitals often changes a share by 10 to 60% of itself, and typically moves a centre by 0.1 eV, or by 0.3 for an early metal's d and 0.7 for a metal's p."}, "notes": ["Our DFT code projects the states on free atoms' orbitals, made orthogonal by Löwdin's method, and our own script averages over energy, so counts and shares are approximate.", "A shell's centre is the mean energy of the middle 80% of its filled states, over all its element's atoms, and its marks are the means around their 10% and 90% points. Its count includes its share of the bonds, so a formally empty shell has one too.", "Energies are from the Fermi level, and states are counted down to −12 eV, or −17 for Ti 3d. A shell may have gaps between its marks, so its centre is a mean and needn't be a level. Weight in a distant band can pull a mark far out, and the centre too.", "Densities of states are of both spins, and are converged to about 5%, except beside narrow peaks and in dips. Those at the Fermi level are averaged over about 0.1 eV, so beside a steep edge they take in its tail.", "The rest of the states lies in shells that aren't named, such as most elements' outer s, or in no orbital, as between the atoms. Most metals' empty p shells aren't projected on, so their neighbours' counts and shares take in part of that weight."], "caution": "The crystal's structure or ground state is in some doubt; see the notes after the results.", "values": {"filled_shells": {"Ti 3d": {"electrons_per_atom": 2.9, "centre_eV": -1.09, "lower_mark_eV": -4.7, "upper_mark_eV": -0.1}, "Ag 4d": {"electrons_per_atom": 9.8, "centre_eV": -5.06, "lower_mark_eV": -6.2, "upper_mark_eV": -3.6}}, "states_at_the_fermi_level_per_eV_per_atom": 0.76, "mean_states_per_eV_per_atom_in_ranges_from_the_fermi_level": {"−1.5 to 0 eV": 0.73, "−0.3 to 0 eV": 1.04, "0 to 0.3 eV": 0.63, "0 to 1.5 eV": 0.99}, "shares_at_the_fermi_level_percent": {"Ti 3d": 75, "Ag 4d": 5, "the rest": 20}, "states_at_the_fermi_level_per_eV_per_atom_of_its_element": {"Ti 3d": 1.71, "Ag 4d": 0.06}}, "structure": {"cell": {"a": 4.659, "c": 2.703}, "sites": [["Ti", "1a", 0, 0, 0], ["Ag", "2d", "1/3", "2/3", 0.5]], "relaxed_in": "r²SCAN", "starting_structure": "a guess, made by putting other elements into a known structure and scaling its cell"}, "ground_state": {"method": "r²SCAN", "program": "our DFT code", "energy_above_hull_meV_per_atom": 151, "magnetic_order": "none"}, "notes_on_the_results": {"notes": ["Within 1.5 eV of the Fermi level the density of states, per eV and atom and averaged over about 0.1 eV, is highest (2.06) at +1.35 eV. Within 1.5 eV of the Fermi level it is lowest (0.35) at the lower end of that range.", "The remaining notes are on the crystal's structure and ground state.", "Another structure of this formula, one from Alexandria in space group P4/nmm, lies 140 meV per atom below the crystal."]}, "run_times": {"this_property": ["Our DFT code, r²SCAN single point with density of states (3 atoms, 1,053 k-points, 6,144-point k-mesh for the density of states): 14 s on 4 vCPUs (Intel Xeon)."]}}